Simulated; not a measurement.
{"formula": "Y2SeF4", "space_group": "R-3m", "property": "spin–orbit splittings at the band edges", "method": {"name": "r²SCAN with spin–orbit coupling", "program": "dft", "known_error": "In our tests on 11 semiconductors with no atom heavier than tellurium, r²SCAN's split-off energies were typically 5% under the measured ones (in Carrier and Wei, arXiv:cond-mat/0403409), while its gaps are usually too narrow, and its spin splittings have had only one test against measurement (Sakano et al., arXiv:1205.3005)."}, "notes": ["The bands, and so the gap, were made self-consistent with spin–orbit coupling, with no atom moved.", "The crystal has an inversion, which with time reversal keeps every level twofold, so no band's spins are split.", "Coordinates of k are in the reciprocal axes of the conventional cell.", "The remaining notes are on the crystal's structure and ground state.", "The gap of a halide in r²SCAN is typically 25 to 35% too narrow, by our tests."], "values": {"r²SCAN_gap_without_the_coupling_eV": 3.76, "r²SCAN_gap_with_the_coupling_eV": 3.63, "valence_top_at": "zone-boundary point k = (0, 0, 1.5)", "conduction_bottom_at": "zone-boundary point k = (0, 0, 1.5)", "valence_spin_splitting_meV": 0, "valence_spin_splitting_coefficient_α_eV_Å": 0, "conduction_spin_splitting_meV": 0, "conduction_spin_splitting_coefficient_α_eV_Å": 0}, "structure": {"cell": {"a": 3.949, "c": 22.262}, "sites": [["Y", "6c", 0, 0, 0.2418], ["Se", "3a", 0, 0, 0], ["F", "6c", 0, 0, 0.1401], ["F", "6c", 0, 0, 0.4315]], "relaxed_in": "r²SCAN", "starting_structure": "a guess, made by putting other elements into another crystal's structure, and relaxing or resizing it with learned potentials"}, "ground_state": {"method": "r²SCAN", "program": "dft", "energy_above_hull_meV_per_atom": 22, "magnetic_order": "none"}, "notes_on_the_results": {"notes": ["Without the coupling, neither edge is a threefold level that lies clear of the other bands, so no split-off energy is given."]}, "run_times": {"this_property": ["r²SCAN+SOC single point with band energies (7 atoms, 100 k-points, with a search for the band edges over many further k-points): 7 s on 16 vCPUs (AMD EPYC)."]}}